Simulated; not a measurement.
{"material": "amorphous SiO₂/largely crystalline HfO₂ with an oxide layer of 50% Mg and 50% Ti", "family": "dipole layers between amorphous silica and largely crystalline hafnia", "design": {"dopant": "Mg", "codopant": "Ti", "share": 50}, "added_cations_1e14_per_cm2": {"Mg": 3.63, "Ti": 3.63}, "method": "Learned potentials made this structure. NEP89 quenched the two films, and PET-MAD relaxed them, and then, with every mass set to 25 u, melted the middle of the stack at 5000 K, held it at 3200 K for 4.5 ps, cooled it to 1400 K in 9 ps and then to 100 K, and relaxed it. r²SCAN at 500 eV (PAW, Γ point, dipole correction) then relaxed it for up to 12 steps, towards 0.12 eV/Å. Atoms tagged 0 stayed where the potentials put them, and those tagged 2 moved as one body. The undoped stacks' and crystalline oxides' values were calculated beforehand in the DFT code, with the same PAW files. A threshold shift is the vacuum step of a blank, which is the same stack with a layer of HfO₂, less this stack's.", "check_against_measurements": "This method missed its check: for six elements, differences between mean shifts were 0.32 V off, where 0.25 was allowed and predicting no change gives 0.44. That supports a large change's direction, and not its size. The other quantities are unchecked. Measured with Ti alone, in other stacks: about +0.25 V for 1 nm of its oxide (Maeng et al., Applied Physics Letters 96, 082905, 2010).", "limits": "There is no silicon channel, gate metal or fixed charge, and the layer was put at the interface by hand. The potentials have no explicit long-range electrostatics. PET-MAD's energies favour large dipoles more than r²SCAN's do, so it probably exaggerates differences between layers. The slab's free faces can set its gap. The melt's height is fixed by an assumed volume for each oxide, which the added thickness mostly repeats.", "note": "This is one small glass. Its step scatters from glass to glass by 0.6 to 1.2 V, depending on the layer, so only the mean of many is a prediction. A state's shares are as the DFT code divides it among the atoms, and another division would give other shares.", "zero_of_the_shifts": "The blank only adds HfO₂ to HfO₂, which should shift nothing, yet its vacuum step lies 0.26 ± 0.05 V from that of the stack with no layer, for an unknown cause. So the zero of these shifts is unsure by about that much, and those from the blank were mostly more negative than the measured ones. This layer's mean shift is negative from the blank and positive from the stack with no layer, so the calculation doesn't show which way it moves a threshold.", "threshold_shift_of_all_cells_V": {"mean": -0.203, "standard_error": 0.084, "cells": 128, "mean_from_the_stack_with_no_layer": 0.062}, "r2SCAN": {"vacuum_step_hafnia_less_silica_eV": -2.124, "slab_gap_eV": 2.767, "highest_filled_state_shares": {"O": 0.94, "Si": 0.05, "Hf": 0.0, "Mg": 0.01, "Ti": 0.0}, "lowest_empty_state_shares": {"O": 0.19, "Si": 0.01, "Hf": 0.04, "Mg": 0.0, "Ti": 0.76}, "threshold_shift_V": 1.173, "largest_force_left_eV_per_angstrom": 0.095, "dopants": {"Mg": {"effective_coordination_number": 4.36, "oxygen_bond_angstrom": 2.039, "share_of_its_oxygens_on_Si": 0.53, "share_of_its_oxygens_on_Hf": 0.53}, "Ti": {"effective_coordination_number": 4.51, "oxygen_bond_angstrom": 1.872, "share_of_its_oxygens_on_Si": 0.47, "share_of_its_oxygens_on_Hf": 0.33}}, "Si_O_Si_bridges": 40, "oxygens_on_one_Si": 16, "O_O_bonds": 0}, "structure_from_the_learned_potentials": {"cell_angstrom": [10.5, 10.5, 28.0], "elements": "O O O O Si O O Si O O O Si O O Si O O Si O O O O O O O O O O Si O Si O Si O O Si O Si O O O O Si O Si O O Si O O Si Si Si O O Si O O O O O Si Si O Si Si O Si Si Si O O O O O O O O O O Hf Hf Hf Hf Hf O Hf O O Hf Hf O O O O O O O O Hf O O O Hf Hf O Hf O O Hf Hf O Hf O O Hf O O O O O O Hf O O Hf Hf Hf O O Hf Hf Hf O Hf O O O O O O O O O O O Mg O Ti O O O O Ti O O O Mg Mg O Ti Mg Ti O", "tags": "01000010101100001000110010110110011101110110101010101000111111100011011021212121222121112212122222112212122111122221211112211211211122221111122111111111111111111111", "positions_angstrom": [[1.927, 1.31, 7.432], [5.619, 0.513, 11.551], [3.949, 4.829, 5.661], [0.362, 1.265, 5.311], [1.901, 1.433, 5.799], [4.692, 8.739, 5.177], [8.852, 1.01, 14.266], [2.369, 4.428, 5.791], [8.077, 5.076, 14.214], [0.579, 6.617, 7.235], [3.943, 6.249, 11.659], [6.638, 7.916, 10.264], [9.398, 4.539, 7.012], [5.057, 4.369, 7.862], [8.849, 8.543, 5.856], [2.846, 0.21, 5.285], [10.119, 10.38, 11.988], [0.757, 1.27, 8.548], [10.086, 7.746, 5.135], [2.122, 8.178, 5.656], [7.703, 9.807, 12.782], [9.919, 9.245, 14.409], [7.41, 8.107, 5.224], [7.438, 3.297, 8.237], [3.028, 4.23, 10.085], [5.612, 6.641, 6.47], [5.2, 8.037, 9.446], [1.809, 9.064, 11.748], [5.364, 5.053, 6.431], [4.457, 7.646, 13.854], [6.538, 4.585, 14.4], [6.166, 9.104, 7.295], [8.04, 3.655, 6.76], [1.344, 2.204, 12.324], [9.361, 3.33, 12.716], [9.308, 7.384, 8.944], [9.86, 1.13, 7.744], [9.162, 10.211, 13.332], [5.107, 0.192, 9.006], [0.718, 2.538, 9.612], [2.357, 2.89, 5.237], [7.81, 7.061, 9.539], [0.989, 5.832, 15.35], [6.804, 4.389, 5.95], [9.376, 4.055, 14.081], [1.598, 4.3, 7.246], [3.268, 1.288, 10.483], [5.981, 8.136, 5.987], [7.254, 9.402, 10.29], [1.528, 5.65, 5.036], [4.865, 1.129, 10.261], [9.491, 1.085, 6.157], [6.081, 3.798, 9.004], [8.904, 10.156, 5.705], [3.611, 9.394, 7.483], [0.962, 7.053, 5.717], [5.398, 2.597, 9.857], [10.156, 8.341, 10.007], [10.022, 5.821, 9.086], [0.882, 0.03, 9.609], [6.011, 4.912, 10.185], [7.22, 0.094, 11.393], [5.112, 6.766, 12.67], [8.875, 8.168, 7.431], [4.966, 9.235, 8.374], [0.256, 5.11, 7.75], [6.273, 7.456, 11.784], [0.731, 8.67, 15.14], [3.306, 9.262, 5.883], [0.567, 9.48, 10.838], [3.679, 0.738, 13.767], [8.444, 2.309, 5.937], [2.548, 6.645, 22.902], [9.545, 2.797, 18.972], [2.544, 1.396, 22.905], [3.713, 3.256, 12.316], [6.045, 9.085, 22.96], [6.054, 2.849, 19.22], [4.292, 1.435, 20.95], [0.24, 5.854, 16.841], [9.546, 5.274, 21.43], [4.296, 2.688, 22.535], [0.797, 7.937, 22.532], [9.444, 4.183, 17.454], [7.794, 7.938, 22.532], [2.607, 0.295, 19.264], [0.724, 6.733, 18.799], [7.754, 8.646, 17.302], [7.795, 1.438, 20.95], [0.796, 2.687, 22.533], [0.926, 1.855, 18.842], [2.546, 9.086, 22.964], [0.49, 8.516, 16.767], [0.797, 4.159, 21.144], [0.792, 1.436, 20.948], [2.546, 3.837, 22.962], [9.544, 6.642, 22.902], [7.793, 6.687, 20.948], [2.752, 2.83, 18.838], [2.458, 9.672, 17.391], [6.044, 6.644, 22.902], [9.546, 3.833, 22.956], [9.594, 8.029, 18.999], [2.548, 0.024, 21.436], [9.529, 9.656, 17.71], [6.045, 1.395, 22.905], [6.045, 5.274, 21.431], [7.836, 5.602, 17.493], [9.704, 5.429, 19.262], [7.713, 7.074, 18.835], [4.396, 1.658, 18.827], [7.795, 9.411, 21.144], [6.046, 0.024, 21.435], [9.546, 9.082, 22.956], [6.046, 3.836, 22.959], [7.803, 1.726, 18.863], [4.293, 6.685, 20.945], [6.124, 0.26, 19.021], [2.37, 8.102, 18.666], [2.13, 9.478, 15.162], [6.038, 5.615, 19.33], [4.295, 4.158, 21.145], [4.295, 7.936, 22.532], [9.446, 0.254, 19.373], [4.225, 5.449, 17.529], [7.796, 2.688, 22.533], [5.891, 9.53, 17.35], [6.073, 4.407, 17.691], [4.296, 9.409, 21.146], [2.405, 5.639, 19.294], [2.845, 3.895, 16.982], [4.142, 6.944, 18.841], [9.547, 0.024, 21.433], [0.799, 9.41, 21.146], [2.546, 5.273, 21.432], [7.795, 4.16, 21.143], [4.675, 2.898, 17.111], [5.906, 8.078, 18.929], [2.93, 2.805, 15.268], [2.54, 5.533, 15.689], [8.483, 0.783, 17.11], [9.546, 1.392, 22.905], [0.795, 6.685, 20.948], [0.807, 0.412, 17.446], [0.964, 7.214, 14.536], [4.313, 8.208, 16.949], [9.791, 2.03, 11.443], [6.353, 0.491, 15.865], [7.799, 1.728, 15.548], [5.655, 5.238, 13.147], [5.824, 5.268, 15.689], [7.593, 3.064, 17.269], [9.227, 3.237, 15.525], [2.247, 2.73, 10.764], [6.455, 2.946, 14.648], [8.085, 1.332, 10.973], [4.114, 0.336, 17.176], [4.726, 1.584, 15.462], [4.293, 6.616, 15.616], [0.889, 3.37, 17.36], [4.435, 4.597, 11.157], [3.082, 9.322, 13.277], [2.778, 2.229, 13.52], [0.315, 4.789, 14.358]]}, "structure_after_r2SCAN": {"cell_angstrom": [10.5, 10.5, 28.0], "elements": "O O O O Si O O Si O O O Si O O Si O O Si O O O O O O O O O O Si O Si O Si O O Si O Si O O O O Si O Si O O Si O O Si Si Si O O Si O O O O O Si Si O Si Si O Si Si Si O O O O O O O O O O Hf Hf Hf Hf Hf O Hf O O Hf Hf O O O O O O O O Hf O O O Hf Hf O Hf O O Hf Hf O Hf O O Hf O O O O O O Hf O O Hf Hf Hf O O Hf Hf Hf O Hf O O O O O O O O O O O Mg O Ti O O O O Ti O O O Mg Mg O Ti Mg Ti O", "tags": "01000010101100001000110010110110011101110110101010101000111111100011011021212121222121112212122222112212122111122221211112211211211122221111122111111111111111111111", "positions_angstrom": [[1.927, 1.31, 7.432], [5.606, 0.534, 11.517], [3.949, 4.829, 5.661], [0.362, 1.265, 5.311], [1.901, 1.433, 5.799], [4.692, 8.739, 5.177], [8.858, 1.439, 13.785], [2.369, 4.428, 5.791], [7.933, 5.507, 13.653], [0.579, 6.617, 7.235], [3.821, 6.567, 11.286], [6.714, 7.986, 10.176], [9.398, 4.539, 7.012], [5.057, 4.369, 7.862], [8.849, 8.543, 5.856], [2.846, 0.21, 5.285], [10.159, 10.241, 11.985], [0.757, 1.27, 8.548], [10.086, 7.746, 5.135], [2.122, 8.178, 5.656], [7.672, 9.897, 12.777], [9.799, 9.782, 14.609], [7.41, 8.107, 5.224], [7.438, 3.297, 8.237], [2.986, 4.317, 9.835], [5.612, 6.641, 6.47], [5.252, 8.031, 9.406], [1.936, 9.146, 11.587], [5.364, 5.053, 6.431], [4.332, 7.991, 13.504], [6.441, 4.966, 13.967], [6.166, 9.104, 7.295], [8.04, 3.655, 6.76], [1.176, 2.329, 12.144], [9.264, 3.83, 12.149], [9.365, 7.374, 8.908], [9.86, 1.13, 7.744], [9.122, 10.44, 13.216], [5.056, 0.185, 9.016], [0.663, 2.605, 9.515], [2.357, 2.89, 5.237], [7.871, 7.08, 9.531], [0.884, 6.26, 14.825], [6.804, 4.389, 5.95], [9.271, 4.537, 13.522], [1.598, 4.3, 7.246], [3.251, 1.412, 10.461], [5.981, 8.136, 5.987], [7.304, 9.481, 10.212], [1.528, 5.65, 5.036], [4.84, 1.168, 10.233], [9.491, 1.085, 6.157], [6.084, 3.804, 8.994], [8.904, 10.156, 5.705], [3.611, 9.394, 7.483], [0.962, 7.053, 5.717], [5.439, 2.583, 9.815], [10.232, 8.327, 9.947], [10.05, 5.806, 9.093], [0.877, 0.073, 9.609], [5.96, 4.937, 10.161], [7.213, 0.134, 11.348], [4.946, 7.053, 12.352], [8.875, 8.168, 7.431], [4.966, 9.235, 8.374], [0.256, 5.11, 7.75], [6.296, 7.604, 11.694], [0.734, 9.059, 14.88], [3.306, 9.262, 5.883], [0.606, 9.47, 10.786], [3.641, 1.12, 13.552], [8.444, 2.309, 5.937], [2.504, 7.11, 22.376], [9.461, 3.276, 18.505], [2.5, 1.861, 22.379], [3.459, 3.566, 12.147], [6.002, 9.55, 22.435], [6.02, 3.313, 18.735], [4.249, 1.9, 20.425], [0.121, 6.272, 16.302], [9.503, 5.739, 20.905], [4.252, 3.153, 22.009], [0.753, 8.402, 22.006], [9.375, 4.645, 16.965], [7.751, 8.403, 22.006], [2.566, 0.751, 18.772], [0.688, 7.235, 18.252], [7.722, 9.116, 16.804], [7.751, 1.903, 20.424], [0.752, 3.152, 22.007], [0.818, 2.277, 18.316], [2.503, 9.551, 22.438], [0.651, 8.8, 16.521], [0.754, 4.624, 20.618], [0.748, 1.902, 20.423], [2.503, 4.302, 22.436], [9.501, 7.107, 22.377], [7.749, 7.152, 20.422], [2.664, 3.251, 18.383], [2.488, 10.095, 17.012], [6.0, 7.109, 22.377], [9.502, 4.298, 22.43], [9.542, 8.522, 18.501], [2.505, 0.489, 20.91], [9.523, 10.093, 17.143], [6.002, 1.86, 22.379], [6.002, 5.739, 20.906], [7.788, 6.066, 16.997], [9.655, 5.935, 18.738], [7.705, 7.547, 18.322], [4.352, 2.142, 18.329], [7.752, 9.876, 20.619], [6.002, 0.489, 20.909], [9.503, 9.547, 22.43], [6.003, 4.301, 22.433], [7.76, 2.179, 18.35], [4.25, 7.15, 20.42], [6.095, 0.726, 18.528], [2.412, 8.568, 18.352], [2.114, 9.857, 14.807], [5.993, 6.092, 18.83], [4.252, 4.624, 20.619], [4.252, 8.401, 22.007], [9.436, 0.719, 18.822], [4.19, 5.95, 17.035], [7.753, 3.153, 22.007], [5.869, 9.993, 16.867], [6.03, 4.872, 17.212], [4.252, 9.874, 20.62], [2.317, 6.036, 18.691], [2.741, 4.42, 16.643], [4.142, 7.43, 18.358], [9.504, 0.489, 20.907], [0.756, 9.875, 20.62], [2.503, 5.738, 20.906], [7.752, 4.625, 20.618], [4.596, 3.408, 16.658], [5.889, 8.556, 18.445], [2.732, 3.223, 15.006], [2.428, 5.993, 15.214], [8.507, 1.27, 16.598], [9.502, 1.857, 22.379], [0.751, 7.15, 20.422], [0.798, 0.819, 16.919], [0.763, 7.689, 14.083], [4.259, 8.682, 16.502], [9.749, 2.287, 11.246], [6.354, 0.95, 15.419], [7.795, 2.184, 15.072], [5.361, 5.491, 12.834], [5.811, 5.704, 15.259], [7.535, 3.515, 16.76], [9.146, 3.732, 14.983], [2.211, 2.868, 10.619], [6.377, 3.341, 14.217], [8.124, 1.35, 10.979], [4.113, 0.802, 16.72], [4.736, 2.061, 15.045], [4.213, 7.006, 15.226], [0.784, 3.815, 16.907], [4.288, 4.855, 10.966], [3.148, 9.669, 13.015], [2.564, 2.502, 13.357], [0.217, 5.264, 13.786]]}, "run_times": ["melt and quench of 2 cells with the learned potential PET-MAD, 64 runs (164 atoms): 3,174 to 5,339 s each on 4 vCPUs (AMD EPYC, Intel Xeon).", "r²SCAN relaxation, 128 runs (164 atoms): 105 to 850 s each on 16 vCPUs (AMD EPYC, Intel Xeon).", "HSE06 single point, 4 runs (164 atoms): 424 to 1,184 s each on 16 vCPUs (AMD EPYC, Intel Xeon)."]}